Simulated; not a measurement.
{"series": "A molecule breaks one of a surface atom's bonds (the proton's relay: none; the surface: α-cristobalite SiO₂(101) with 4.9 single silanols per nm²; the site: 1; the bond: to *O (a back bond); the atom's end groups: F₂; the atom's bonds to the solid: 2; the earlier steps: 1 × HF)", "what_changes": "the etchant", "about": "These values are gathered from the members' own records, and the series may have further members that aren't given here. A pair of members is compared in the methods that have both. The methods disagree on it if two put it in opposite orders, each by more than any stated margin, and it's otherwise too close to tell if one is within that margin. Signs are counted likewise. A percentage is null where the mean size is within the margin. Agreement between methods doesn't show that they're right.", "quantities": [{"quantity": "the barrier from the lowest earlier minimum on the surface to the saddle, in eV", "methods_and_checks": ["Plane-wave PAW DFT on slabs in VASP 6.6.1, with no zero-point terms. A learned potential proposed the structures, r²SCAN+rVV10 converged them, and any other method is a single point on those. Where 17 saddles from the same search were set against experiments, mostly for small molecules on silicon and metals, r²SCAN+rVV10's energy from the gas was off by 0.38 eV on average (70% of their mean size), and too low in 16. Against seven measured activation energies of eliminations from silanes, halodisilanes and germanes in the gas, r²SCAN+rVV10 with zero-point terms was off by 0.18 eV on average (8%), and missed our mark on the changes between like reactions (0.28 eV off, or about 100% of their mean size). On those molecules ωB97M-V (7%) and CCSD(T) (5%) met our marks. The highest step of one atom's removal didn't predict the measured activation energies of eight whole etches of Si and SiO₂, and missed our mark. Three of those, all by halogens or their atoms, had a stage for which no path to a stable product was found, and the other five were off by 0.8 eV on average (about 80%). These checks, and any counts of repeated searches, are from calculations in our DFT code, another code. The quickest 26 of 28 steps that were searched afresh in both codes had the same sort of outcome, though in one a search found only a part of the path. Their r²SCAN+rVV10 barriers and other energies differed by a mean 0.018 eV (under 2%), and by at most 0.05 eV but for two reaction energies (0.13 and 0.28 eV), whose searches probably found different products. The other 2 weren't compared. RPBE has no dispersion term, so can put a state that dispersion binds, as it does a large adsorbed molecule, far too high. The methods' agreement is therefore also counted without it. A value “on a cluster” is a hybrid's on the slab, corrected to the named method on a cluster that is cut from it, and so isn't independent of that hybrid's."]}, {"quantity": "the largest rise on the whole way from the reactants to the products, any desorption included, in eV", "methods_and_checks": ["Plane-wave PAW DFT on slabs in VASP 6.6.1, with no zero-point terms. A learned potential proposed the structures, r²SCAN+rVV10 converged them, and any other method is a single point on those. Where 17 saddles from the same search were set against experiments, mostly for small molecules on silicon and metals, r²SCAN+rVV10's energy from the gas was off by 0.38 eV on average (70% of their mean size), and too low in 16. Against seven measured activation energies of eliminations from silanes, halodisilanes and germanes in the gas, r²SCAN+rVV10 with zero-point terms was off by 0.18 eV on average (8%), and missed our mark on the changes between like reactions (0.28 eV off, or about 100% of their mean size). On those molecules ωB97M-V (7%) and CCSD(T) (5%) met our marks. The highest step of one atom's removal didn't predict the measured activation energies of eight whole etches of Si and SiO₂, and missed our mark. Three of those, all by halogens or their atoms, had a stage for which no path to a stable product was found, and the other five were off by 0.8 eV on average (about 80%). These checks, and any counts of repeated searches, are from calculations in our DFT code, another code. The quickest 26 of 28 steps that were searched afresh in both codes had the same sort of outcome, though in one a search found only a part of the path. Their r²SCAN+rVV10 barriers and other energies differed by a mean 0.018 eV (under 2%), and by at most 0.05 eV but for two reaction energies (0.13 and 0.28 eV), whose searches probably found different products. The other 2 weren't compared. RPBE has no dispersion term, so can put a state that dispersion binds, as it does a large adsorbed molecule, far too high. The methods' agreement is therefore also counted without it. A value “on a cluster” is a hybrid's on the slab, corrected to the named method on a cluster that is cut from it, and so isn't independent of that hybrid's."]}, {"quantity": "the saddle's energy from the gas, in eV", "methods_and_checks": ["Plane-wave PAW DFT on slabs in VASP 6.6.1, with no zero-point terms. A learned potential proposed the structures, r²SCAN+rVV10 converged them, and any other method is a single point on those. Where 17 saddles from the same search were set against experiments, mostly for small molecules on silicon and metals, r²SCAN+rVV10's energy from the gas was off by 0.38 eV on average (70% of their mean size), and too low in 16. Against seven measured activation energies of eliminations from silanes, halodisilanes and germanes in the gas, r²SCAN+rVV10 with zero-point terms was off by 0.18 eV on average (8%), and missed our mark on the changes between like reactions (0.28 eV off, or about 100% of their mean size). On those molecules ωB97M-V (7%) and CCSD(T) (5%) met our marks. The highest step of one atom's removal didn't predict the measured activation energies of eight whole etches of Si and SiO₂, and missed our mark. Three of those, all by halogens or their atoms, had a stage for which no path to a stable product was found, and the other five were off by 0.8 eV on average (about 80%). These checks, and any counts of repeated searches, are from calculations in our DFT code, another code. The quickest 26 of 28 steps that were searched afresh in both codes had the same sort of outcome, though in one a search found only a part of the path. Their r²SCAN+rVV10 barriers and other energies differed by a mean 0.018 eV (under 2%), and by at most 0.05 eV but for two reaction energies (0.13 and 0.28 eV), whose searches probably found different products. The other 2 weren't compared. RPBE has no dispersion term, so can put a state that dispersion binds, as it does a large adsorbed molecule, far too high. The methods' agreement is therefore also counted without it. A value “on a cluster” is a hybrid's on the slab, corrected to the named method on a cluster that is cut from it, and so isn't independent of that hybrid's."], "members": [{"member": "CF₄", "r²SCAN+rVV10": 2.85, "HSE06-D3(BJ)": 3.32, "rev-vdW-DF2": 2.87, "RPBE": 3.73, "ωB97M-V on a cluster": 3.14}, {"member": "CHF₃", "r²SCAN+rVV10": 2.01, "CCSD(T) on a cluster": 2.44, "HSE06-D3(BJ)": 2.38, "rev-vdW-DF2": 2.01, "RPBE": 2.8, "ωB97M-V on a cluster": 2.27}, {"member": "CH₂F₂", "r²SCAN+rVV10": 1.93, "CCSD(T) on a cluster": 2.31, "HSE06-D3(BJ)": 2.25, "rev-vdW-DF2": 1.92, "RPBE": 2.64, "ωB97M-V on a cluster": 2.14}, {"member": "CH₃F", "r²SCAN+rVV10": 2.07, "CCSD(T) on a cluster": 2.46, "HSE06-D3(BJ)": 2.41, "rev-vdW-DF2": 2.04, "RPBE": 2.77, "ωB97M-V on a cluster": 2.3}, {"member": "COF₂", "r²SCAN+rVV10": 1.49, "CCSD(T) on a cluster": 1.88, "HSE06-D3(BJ)": 1.83, "rev-vdW-DF2": 1.49, "RPBE": 2.24, "ωB97M-V on a cluster": 1.76}, {"member": "Cl₂", "note": "Its value was withheld."}, {"member": "FNO", "note": "Its own record lists a doubt.", "r²SCAN+rVV10": 0.07, "CCSD(T) on a cluster": 0.26, "HSE06-D3(BJ)": 0.3, "rev-vdW-DF2": 0.18, "RPBE": 0.74, "ωB97M-V on a cluster": 0.21}, {"member": "HBr", "r²SCAN+rVV10": 1.09, "CCSD(T) on a cluster": 1.33, "HSE06-D3(BJ)": 1.09, "rev-vdW-DF2": 1.05, "RPBE": 1.48, "ωB97M-V on a cluster": 1.21}, {"member": "HCOOH", "note": "Its own record lists a doubt.", "r²SCAN+rVV10": 0.07, "CCSD(T) on a cluster": 0.37, "HSE06-D3(BJ)": 0.24, "rev-vdW-DF2": 0.15, "RPBE": 0.98, "ωB97M-V on a cluster": 0.28}, {"member": "H₂", "r²SCAN+rVV10": 2.2, "CCSD(T) on a cluster": 2.5, "HSE06-D3(BJ)": 2.2, "rev-vdW-DF2": 2.17, "RPBE": 2.48, "ωB97M-V on a cluster": 2.33}, {"member": "H₂S", "note": "Its own record lists a doubt.", "r²SCAN+rVV10": 1.26, "CCSD(T) on a cluster": 1.63, "HSE06-D3(BJ)": 1.3, "rev-vdW-DF2": 1.17, "RPBE": 1.74, "ωB97M-V on a cluster": 1.47}, {"member": "MeOH", "note": "Its own record lists a doubt.", "r²SCAN+rVV10": 0.4, "CCSD(T) on a cluster": 0.66, "HSE06-D3(BJ)": 0.54, "rev-vdW-DF2": 0.44, "RPBE": 1.22, "ωB97M-V on a cluster": 0.56}, {"member": "NH₃", "r²SCAN+rVV10": 0.73, "CCSD(T) on a cluster": 1.03, "HSE06-D3(BJ)": 0.81, "rev-vdW-DF2": 0.68, "RPBE": 1.26, "ωB97M-V on a cluster": 0.89}, {"member": "PF₃", "r²SCAN+rVV10": 1.59, "HSE06-D3(BJ)": 1.8, "rev-vdW-DF2": 1.57, "RPBE": 2.54, "ωB97M-V on a cluster": 1.69}, {"member": "PF₅", "note": "Its own record lists a doubt.", "r²SCAN+rVV10": 1.13, "HSE06-D3(BJ)": 1.4, "rev-vdW-DF2": 1.3, "RPBE": 2.67, "ωB97M-V on a cluster": 1.24}, {"member": "SF₄", "r²SCAN+rVV10": 0.59, "HSE06-D3(BJ)": 0.81, "rev-vdW-DF2": 0.74, "RPBE": 1.81, "ωB97M-V on a cluster": 0.72}], "agreement": {"margin": 0.03, "all methods but RPBE and ωB97M-V on a cluster and CCSD(T) on a cluster": {"on_each_member's_sign": {"agree": 15, "disagree": 0}, "on_each_pair's_order": {"agree": 97, "disagree": 5, "too_close_to_tell": 3}}, "all methods": {"on_each_member's_sign": {"agree": 15, "disagree": 0}, "on_each_pair's_order": {"agree": 89, "disagree": 13, "too_close_to_tell": 3}}, "HSE06-D3(BJ) against r²SCAN+rVV10": {"on_each_member's_sign": {"agree": 15, "disagree": 0}, "on_each_pair's_order": {"agree": 97, "disagree": 4, "too_close_to_tell": 4}, "mean_difference": 0.213, "mean_absolute_difference_as_percent_of_the_mean_size": 16.4, "mean_absolute_difference_in_changes_between_members_as_percent_of_their_mean_size": 17.2}, "rev-vdW-DF2 against r²SCAN+rVV10": {"on_each_member's_sign": {"agree": 15, "disagree": 0}, "on_each_pair's_order": {"agree": 101, "disagree": 2, "too_close_to_tell": 2}, "mean_difference": 0.02, "mean_absolute_difference_as_percent_of_the_mean_size": 4.3, "mean_absolute_difference_in_changes_between_members_as_percent_of_their_mean_size": 8.8}, "RPBE against r²SCAN+rVV10": {"on_each_member's_sign": {"agree": 15, "disagree": 0}, "on_each_pair's_order": {"agree": 91, "disagree": 11, "too_close_to_tell": 3}, "mean_difference": 0.775, "mean_absolute_difference_as_percent_of_the_mean_size": 59.7, "mean_absolute_difference_in_changes_between_members_as_percent_of_their_mean_size": 36.3}, "ωB97M-V on a cluster against r²SCAN+rVV10": {"on_each_member's_sign": {"agree": 15, "disagree": 0}, "on_each_pair's_order": {"agree": 100, "disagree": 1, "too_close_to_tell": 4}, "mean_difference": 0.182, "mean_absolute_difference_as_percent_of_the_mean_size": 14.0, "mean_absolute_difference_in_changes_between_members_as_percent_of_their_mean_size": 7.5}, "CCSD(T) on a cluster against r²SCAN+rVV10": {"on_each_member's_sign": {"agree": 11, "disagree": 0}, "on_each_pair's_order": {"agree": 53, "disagree": 0, "too_close_to_tell": 2}, "mean_difference": 0.323, "mean_absolute_difference_as_percent_of_the_mean_size": 26.7, "mean_absolute_difference_in_changes_between_members_as_percent_of_their_mean_size": 9.2}}}, {"quantity": "the adsorption energy, in eV"}, {"quantity": "the reaction energy, in eV", "methods_and_checks": ["Plane-wave PAW DFT on slabs in VASP 6.6.1, with no zero-point terms. A learned potential proposed the structures, r²SCAN+rVV10 converged them, and any other method is a single point on those. Where 17 saddles from the same search were set against experiments, mostly for small molecules on silicon and metals, r²SCAN+rVV10's energy from the gas was off by 0.38 eV on average (70% of their mean size), and too low in 16. Against seven measured activation energies of eliminations from silanes, halodisilanes and germanes in the gas, r²SCAN+rVV10 with zero-point terms was off by 0.18 eV on average (8%), and missed our mark on the changes between like reactions (0.28 eV off, or about 100% of their mean size). On those molecules ωB97M-V (7%) and CCSD(T) (5%) met our marks. The highest step of one atom's removal didn't predict the measured activation energies of eight whole etches of Si and SiO₂, and missed our mark. Three of those, all by halogens or their atoms, had a stage for which no path to a stable product was found, and the other five were off by 0.8 eV on average (about 80%). These checks, and any counts of repeated searches, are from calculations in our DFT code, another code. The quickest 26 of 28 steps that were searched afresh in both codes had the same sort of outcome, though in one a search found only a part of the path. Their r²SCAN+rVV10 barriers and other energies differed by a mean 0.018 eV (under 2%), and by at most 0.05 eV but for two reaction energies (0.13 and 0.28 eV), whose searches probably found different products. The other 2 weren't compared. RPBE has no dispersion term, so can put a state that dispersion binds, as it does a large adsorbed molecule, far too high. The methods' agreement is therefore also counted without it. A value “on a cluster” is a hybrid's on the slab, corrected to the named method on a cluster that is cut from it, and so isn't independent of that hybrid's."], "members": [{"member": "CF₄", "note": "It's to the lowest product found. The path's own is +0.13 eV in r²SCAN+rVV10.", "r²SCAN+rVV10": -0.04, "HSE06-D3(BJ)": 0.25, "rev-vdW-DF2": 0.12, "RPBE": 0.98}, {"member": "CHF₃", "note": "It's to the lowest product found, which is at another bond or site than the path. The path's own is -0.09 eV in r²SCAN+rVV10.", "r²SCAN+rVV10": -0.21, "HSE06-D3(BJ)": -0.01, "rev-vdW-DF2": -0.09, "RPBE": 0.53}, {"member": "CH₂F₂", "note": "It's to the lowest product found, which is at another bond or site than the path. The path's own is -0.15 eV in r²SCAN+rVV10.", "r²SCAN+rVV10": -0.3, "HSE06-D3(BJ)": -0.14, "rev-vdW-DF2": -0.21, "RPBE": 0.37}, {"member": "CH₃F", "r²SCAN+rVV10": -0.34, "CCSD(T) on a cluster": -0.26, "HSE06-D3(BJ)": -0.2, "rev-vdW-DF2": -0.25, "RPBE": 0.4, "ωB97M-V on a cluster": -0.24}, {"member": "COF₂", "note": "It's to the lowest product found, which is at another bond or site than the path. The path's own is -0.29 eV in r²SCAN+rVV10.", "r²SCAN+rVV10": -0.63, "HSE06-D3(BJ)": -0.45, "rev-vdW-DF2": -0.5, "RPBE": 0.14}, {"member": "Cl₂", "note": "Its own record lists a doubt. It's to the lowest product found, which is at another bond or site than the path. The path's own is +1.25 eV in r²SCAN+rVV10.", "r²SCAN+rVV10": 1.14, "HSE06-D3(BJ)": 1.22, "rev-vdW-DF2": 1.14, "RPBE": 1.74}, {"member": "FNO", "note": "Its own record lists a doubt. It's to the lowest product found, which is at another bond or site than the path. The path's own is -0.26 eV in r²SCAN+rVV10.", "r²SCAN+rVV10": -0.31, "HSE06-D3(BJ)": -0.22, "rev-vdW-DF2": -0.2, "RPBE": 0.3}, {"member": "HBr", "note": "It's to the lowest product found, which is at another bond or site than the path. The path's own is +0.25 eV in r²SCAN+rVV10.", "r²SCAN+rVV10": 0.1, "HSE06-D3(BJ)": 0.03, "rev-vdW-DF2": 0.08, "RPBE": 0.37}, {"member": "HCOOH", "note": "Its own record lists a doubt. It's to the lowest product found, which is at another bond or site than the path. The path's own is +0.00 eV in r²SCAN+rVV10. ", "r²SCAN+rVV10": -0.16, "HSE06-D3(BJ)": -0.09, "rev-vdW-DF2": -0.1, "RPBE": 0.39}, {"member": "H₂", "r²SCAN+rVV10": 0.94, "CCSD(T) on a cluster": 0.98, "HSE06-D3(BJ)": 0.85, "rev-vdW-DF2": 0.89, "RPBE": 1.01, "ωB97M-V on a cluster": 0.91}, {"member": "H₂S", "note": "Its own record lists a doubt. It's to the lowest product found, which is at another bond or site than the path. The path's own is +0.41 eV in r²SCAN+rVV10.", "r²SCAN+rVV10": 0.29, "HSE06-D3(BJ)": 0.23, "rev-vdW-DF2": 0.25, "RPBE": 0.49}, {"member": "MeOH", "note": "Its own record lists a doubt. It's to the lowest product found, which is at another bond or site than the path. The path's own is -0.12 eV in r²SCAN+rVV10.", "r²SCAN+rVV10": -0.28, "HSE06-D3(BJ)": -0.23, "rev-vdW-DF2": -0.26, "RPBE": 0.15}, {"member": "NH₃", "note": "It's to the lowest product found, which is at another bond or site than the path. The path's own is +0.22 eV in r²SCAN+rVV10.", "r²SCAN+rVV10": 0.11, "HSE06-D3(BJ)": 0.13, "rev-vdW-DF2": 0.08, "RPBE": 0.44}, {"member": "PF₃", "note": "It's to the lowest product found, which is at another bond or site than the path. The path's own is +0.29 eV in r²SCAN+rVV10.", "r²SCAN+rVV10": 0.0, "HSE06-D3(BJ)": 0.15, "rev-vdW-DF2": 0.18, "RPBE": 0.98}, {"member": "PF₅", "note": "Its own record lists a doubt. It's to the lowest product found. The path's own is +0.25 eV in r²SCAN+rVV10.", "r²SCAN+rVV10": 0.09, "HSE06-D3(BJ)": 0.28, "rev-vdW-DF2": 0.29, "RPBE": 1.35}, {"member": "SF₄", "note": "It's to the lowest product found, which is at another bond or site than the path. The path's own is +0.31 eV in r²SCAN+rVV10.", "r²SCAN+rVV10": -0.15, "HSE06-D3(BJ)": 0.06, "rev-vdW-DF2": 0.01, "RPBE": 0.96}], "agreement": {"margin": 0.03, "all methods but RPBE and CCSD(T) on a cluster and ωB97M-V on a cluster": {"on_each_member's_sign": {"agree": 11, "disagree": 2, "too_close_to_tell": 3}, "on_each_pair's_order": {"agree": 101, "disagree": 7, "too_close_to_tell": 12}}, "all methods": {"on_each_member's_sign": {"agree": 5, "disagree": 9, "too_close_to_tell": 2}, "on_each_pair's_order": {"agree": 83, "disagree": 18, "too_close_to_tell": 19}}, "HSE06-D3(BJ) against r²SCAN+rVV10": {"on_each_member's_sign": {"agree": 11, "disagree": 2, "too_close_to_tell": 3}, "on_each_pair's_order": {"agree": 101, "disagree": 6, "too_close_to_tell": 13}, "mean_difference": 0.101, "mean_absolute_difference_as_percent_of_the_mean_size": 40.3, "mean_absolute_difference_in_changes_between_members_as_percent_of_their_mean_size": 26.4}, "rev-vdW-DF2 against r²SCAN+rVV10": {"on_each_member's_sign": {"agree": 13, "disagree": 1, "too_close_to_tell": 2}, "on_each_pair's_order": {"agree": 105, "disagree": 5, "too_close_to_tell": 10}, "mean_difference": 0.0738, "mean_absolute_difference_as_percent_of_the_mean_size": 28.7, "mean_absolute_difference_in_changes_between_members_as_percent_of_their_mean_size": 20.4}, "RPBE against r²SCAN+rVV10": {"on_each_member's_sign": {"agree": 6, "disagree": 9, "too_close_to_tell": 1}, "on_each_pair's_order": {"agree": 84, "disagree": 16, "too_close_to_tell": 20}, "mean_difference": 0.647, "mean_absolute_difference_as_percent_of_the_mean_size": 203.3, "mean_absolute_difference_in_changes_between_members_as_percent_of_their_mean_size": 81.7}, "CCSD(T) on a cluster against r²SCAN+rVV10": {"on_each_member's_sign": {"agree": 2, "disagree": 0}, "on_each_pair's_order": {"agree": 1, "disagree": 0}, "mean_difference": 0.06, "mean_absolute_difference_as_percent_of_the_mean_size": 9.4, "mean_absolute_difference_in_changes_between_members_as_percent_of_their_mean_size": 3.1}, "ωB97M-V on a cluster against r²SCAN+rVV10": {"on_each_member's_sign": {"agree": 2, "disagree": 0}, "on_each_pair's_order": {"agree": 1, "disagree": 0}, "mean_difference": 0.035, "mean_absolute_difference_as_percent_of_the_mean_size": 10.2, "mean_absolute_difference_in_changes_between_members_as_percent_of_their_mean_size": 10.2}}}]}